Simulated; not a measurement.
{"formula": "Zr2CuAs", "space_group": "P2_1/m", "property": "electric field gradients and quadrupole couplings", "method": {"name": "r²SCAN", "program": "dft", "known_error": "In our tests on 74 crystals, 83 quadrupole couplings of various elements lay typically 10% from the measured ones, and within 25% four times in five, though small ones can be far off."}, "notes": ["The gradients are for atoms at rest. Vzz is the tensor's principal value of largest size. A coupling is the size of eQVzz/h, for the isotope's tabulated quadrupole moment Q (Stone, IAEA, INDC(NDS)-0833, 2021). A site's number counts its element's sites in the structure's order."], "caution": "Some of these results are doubtful; see the notes after them.", "values": {"sites": {"Zr1": {"Vzz_1e21_V_per_m2": 2.72, "asymmetry": 0.74, "isotope": "91Zr", "quadrupole_coupling_size_MHz": 11.6, "highest_NQR_line_MHz": 3.2}, "Zr2": {"Vzz_1e21_V_per_m2": 2.15, "asymmetry": 0.66, "isotope": "91Zr", "quadrupole_coupling_size_MHz": 9.14, "highest_NQR_line_MHz": 2.56}, "Cu": {"Vzz_1e21_V_per_m2": 3.21, "asymmetry": 0.64, "Vzz_axis": "along b", "isotope": "63Cu", "quadrupole_coupling_size_MHz": 17.1, "highest_NQR_line_MHz": 9.11}, "As": {"Vzz_1e21_V_per_m2": 2.53, "asymmetry": 0.82, "isotope": "75As", "quadrupole_coupling_size_MHz": 19.0, "highest_NQR_line_MHz": 10.5}}}, "structure": {"cell": {"a": 5.368, "b": 3.741, "c": 7.663, "beta": 110.41}, "sites": [["Zr", "2e", 0.206, 0.25, 0.4294], ["Zr", "2e", 0.2081, 0.25, 0.9258], ["Cu", "2e", 0.6569, 0.25, 0.289], ["As", "2e", 0.653, 0.25, 0.7893]], "relaxed_in": "r²SCAN", "starting_structure": "a calculated one from the Alexandria database"}, "ground_state": {"method": "r²SCAN", "program": "dft", "energy_above_hull_meV_per_atom": 18, "magnetic_order": "none"}, "notes_on_the_results": {"notes": ["By Löwdin's projections, Cu's d orbitals hold 9.62 electrons, and dxy + dx²−y² − (dxz + dyz)/2 − dz² is 0.00, with z along the axis of Vzz. These counts move charge from anions to cations, so they compare only between sites with like neighbours, and to about 0.03 electron. A positive imbalance makes Vzz more positive, but uneven p orbitals, which aren't counted, often outweigh it.", "At Zr1, Zr2 and As, a coarser mesh of k-points may change the gradient by up to a quarter, or by 0.04 × 10²¹ V/m² where it is small.", "Where the asymmetry is near 1, Vzz's sign and axis say little."]}, "run_times": {"this_property": ["r²SCAN single point with electric field gradients, 2 runs (8 atoms): 22 s (1,296 k-points) and 36 s (2,688 k-points) on 16 vCPUs (AMD EPYC).", "r²SCAN single point (8 atoms, 630 k-points): 16 s on 16 vCPUs (AMD EPYC).", "Together these used 20 vCPU-minutes."]}}